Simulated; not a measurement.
{"formula": "Ba4Sb2O9", "space_group": "P6_3/m", "property": "electric field gradients and quadrupole couplings", "method": {"name": "r²SCAN", "program": "dft", "known_error": "In our tests on 74 crystals, 83 quadrupole couplings of various elements lay typically 10% from the measured ones, and within 25% four times in five, though small ones can be far off."}, "notes": ["The gradients are for atoms at rest. Vzz is the tensor's principal value of largest size. A coupling is the size of eQVzz/h, for the isotope's tabulated quadrupole moment Q (Stone, IAEA, INDC(NDS)-0833, 2021). A site's number counts its element's sites in the structure's order.", "Spin–orbit coupling is left out, which can move the gradients at and beside Sb. In our tests it moved some heavy elements' by next to nothing, and Bi's in Bi₂Se₃ by over half.", "The remaining notes are on the crystal's structure and ground state.", "The gap in r²SCAN is typically 20 to 30% too narrow, by our tests."], "values": {"sites": {"Ba1": {"Vzz_1e21_V_per_m2": 2.01, "asymmetry": 0.0, "isotope": "137Ba", "quadrupole_coupling_size_MHz": 11.5, "highest_NQR_line_MHz": 5.74}, "Ba2": {"Vzz_1e21_V_per_m2": -17.2, "asymmetry": 0.0, "isotope": "137Ba", "quadrupole_coupling_size_MHz": 98.0, "highest_NQR_line_MHz": 49.0}, "Ba3": {"Vzz_1e21_V_per_m2": 16.2, "asymmetry": 0.0, "isotope": "137Ba", "quadrupole_coupling_size_MHz": 92.6, "highest_NQR_line_MHz": 46.3}, "Sb": {"Vzz_1e21_V_per_m2": 8.41, "asymmetry": 0.0, "Vzz_axis": "along c", "isotope": "121Sb", "quadrupole_coupling_size_MHz": 110, "highest_NQR_line_MHz": 33.1}, "O1": {"Vzz_1e21_V_per_m2": -7.49, "asymmetry": 0.21, "isotope": "17O", "quadrupole_coupling_size_MHz": 4.64, "highest_NQR_line_MHz": 1.38}, "O2": {"Vzz_1e21_V_per_m2": 8.4, "asymmetry": 0.1, "isotope": "17O", "quadrupole_coupling_size_MHz": 5.2, "highest_NQR_line_MHz": 1.56}}}, "structure": {"cell": {"a": 6.102, "c": 16.468}, "sites": [["Ba", "2a", 0, 0, 0.25], ["Ba", "2b", 0, 0, 0], ["Ba", "4f", "1/3", "2/3", 0.1258], ["Sb", "4f", "1/3", "2/3", 0.6613], ["O", "6h", 0.4785, 0.0497, 0.25], ["O", "12i", 0.1104, 0.3529, 0.6072]], "relaxed_in": "r²SCAN", "starting_structure": "a guess, made by putting other elements into another crystal's structure, and relaxing or resizing it with learned potentials"}, "ground_state": {"method": "r²SCAN", "program": "dft", "energy_above_hull_meV_per_atom": 0, "magnetic_order": "none"}, "notes_on_the_results": {"notes": ["By Löwdin's projections, Sb's p orbital along the axis of Vzz holds 0.60 electrons, and the two across it 0.61 each on average. These counts move charge from anions to cations, so they compare only between sites with like neighbours, and to about 0.03 electron. In our tests an imbalance of under 0.2 electron followed the gradient poorly."]}, "run_times": {"this_property": ["r²SCAN single point with electric field gradients (30 atoms, 108 k-points): 10 s on 16 vCPUs (AMD EPYC).", "r²SCAN single point (30 atoms, 108 k-points): 15 s on 16 vCPUs (AMD EPYC).", "Together these used 6.7 vCPU-minutes."]}}